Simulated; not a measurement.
{"step": "HBr* → Br* + H*", "covered_by": "Br*, 8 in the cell, or 7.2 a nm²", "face": "Mo(321)", "about": "Part of a network of reactions for the thermal atomic layer deposition of Mo on itself. The slab was cut from the crystal at rev-vdW-DF2's lattice (a = 3.149 Å), and is 8.2 Å thick, with its lowest 45% of atoms held. It has narrow (110) terraces, between close-packed steps. In rev-vdW-DF2's tests of this slab with Cl, CO and an adatom, a finer k-mesh than the energies' moved an energy of adsorption by up to 0.02 eV (0.9%), a wider cell (where the site was the same) by 0.010 eV (0.5%), and more held layers by 0.007 eV (0.4%), where the percentages are of those energies' mean size.", "method": "Plane-wave PAW DFT in our DFT code. rev-vdW-DF2 made the structures and vibrations, from starts that learned potentials proposed, and r²SCAN+rVV10, optB88-vdW and RPBE are single points on those structures. optB88-vdW is close kin to rev-vdW-DF2, so their agreement shows little. RPBE has no dispersion, so it binds large fragments too weakly, to the slab and to each other. A star marks what is adsorbed. Energies are electronic, with no zero-point energy unless they say so. PET-MAD ran with D3 dispersion. The slab is Mo66, with its lowest 30 atoms held, in a cell of 1.11 nm² by 25 Å, with a dipole correction. Its k-mesh is 2×2 shifted for structures and 3×3 for energies, which are extrapolated from a Gaussian smearing of 0.2 eV. Each energy had a search for lower electronic states. rev-vdW-DF2's also tested for a magnet, and the other methods have spin only where it found one. In a bond or a structure the slab's atoms are marked (s) and the layer's (l), and z is from the slab's highest atom under the layer alone. Atoms count as bonded within 1.22 times the sum of their covalent radii plus 0.1 Å, and hollows of different stacking aren't told apart. Wavenumbers are with the slab held still, so by the reduced mass the stretch of a bond to one of its atoms is too low, by up to about half where that atom is much the lighter. The layer is held still too, so the stretch of a heavy atom's bond to one of its light atoms can be several times too low. The layer's copies are spectators, and whatever the equation names is added to them. Every structure has that same count, which stay whole on the slab but are arranged anew, and its energy is taken against the layer alone, as its own search arranged it, which needn't be the lowest way. What is added can squeeze the spectators into the rest of a small cell, which can cost more than on a wide face at this coverage. Only a metal atom that is added, bare or in a complex, may bond to spectators, and not if one of its ligands is their like. Any other bond to one counts as another species, and so as another step. Whether such a layer would form, or last at a process's temperature, isn't tested here. Each reactant and product is at its lowest found, in a cell of its own with the whole layer.", "the_layer_alone_in_rev-vdW-DF2": {"copies_by_their_bonds": {"Br to 3 Mo": 5, "Br to 2 Mo": 3}}, "search": "The learned potential PET-MAD began 18 scans and 40 guesses with the bonds half made, tried tops in 112 further arrangements of the spectators, and refined the lowest. DFT tried 3 of its lowest paths, and a lower one may exist. Moves between sites, of the spectators too, are taken to be faster than the step.", "known_errors": ["Against 15 barriers of small molecules on Ru, Rh, Ir and NiAl, derived from measurements (three are those of functionals that match molecular beams, one of them RPBE), the mean absolute error was 0.41 eV (46% of the mean size) in rev-vdW-DF2, 0.50 (55%) in r²SCAN+rVV10, 0.35 (39%) in optB88-vdW and 0.16 (18%) in RPBE. On average rev-vdW-DF2 put the 7 from the gas 0.56 eV (77%) too low, the 5 splittings on the surface 0.29 eV (31%) too low and the 3 recombinations 0.28 eV (22%) too high. In rev-vdW-DF2, 29 differences between them of over 0.2 eV (0.87 on average) were 58% off, and 86% had the right sign. So rev-vdW-DF2 missed our pass mark (0.2 eV and 25%, with differences under 50% off and 85% right in sign). RPBE met it. Trends between faces are barely tested. No measured case had a halogen, a precursor or a large ligand, or was on Mo or a silicide.", "That check is of clean faces. Among spectators only two values were checked, water's binding among O on Ru and CO's barrier to burning among O on Rh (with 0.44 of a layer, against the measured 0.5), and the mean absolute error was 0.18 eV (20% of the mean size) in rev-vdW-DF2, 0.33 (37%) in r²SCAN+rVV10, 0.18 (21%) in optB88-vdW and 0.27 (30%) in RPBE. These are too few for a pass.", "A lower arrangement may exist. A fragment that is no step's reactant has seldom had such a start.", "Of 161 random states and tops on covered faces, a search twice as long from another seed found one lower by over 0.1 eV for 29 (18%), by 1.12 eV at most, and only a higher one for 25. It found one for 1 of the 2 that had none.", "In 14 random cases with no spin in the narrower cells, VASP's r²SCAN+rVV10 gave the saddles' heights over their two ends within 0.008 eV of this program's on average (1.0% of their mean size), and 0.04 eV at worst."], "outcome": "The top is a saddle that was converged on DFT's forces, with a negative curvature along its mode. DFT relaxations from its two sides gave the structures before and after it. Those could stop at 0.05 eV/Å, so either may be a shelf and no true minimum. The saddle's mode hardly changes the reacting Br–H distance, so it's mainly another motion, such as a turn, a slide or an approach to the slab.", "top_above_the_reactants_eV": {"covered": {"rev-vdW-DF2": 0.13, "r²SCAN+rVV10": 0.16, "optB88-vdW": 0.15, "RPBE": 0.15, "range": "0.03 eV, 20% of their mean size (0.03 eV without RPBE)"}, "clean": {"rev-vdW-DF2": 0.11, "r²SCAN+rVV10": 0.08, "optB88-vdW": 0.11, "RPBE": 0.08}}, "top_above_the_free_molecule_eV": {"covered": {"rev-vdW-DF2": -0.16, "r²SCAN+rVV10": -0.26, "optB88-vdW": -0.16, "RPBE": 0.62, "range": "0.88 eV, 293% of their mean size (0.10 eV without RPBE)", "signs": "differ, but only by RPBE's"}, "clean": {"rev-vdW-DF2": -0.49, "r²SCAN+rVV10": -0.61, "optB88-vdW": -0.49, "RPBE": -0.04}}, "top_above_the_products_eV": {"covered": {"rev-vdW-DF2": 2.23, "r²SCAN+rVV10": 2.39, "optB88-vdW": 2.23, "RPBE": 2.14, "range": "0.25 eV, 11% of their mean size (0.16 eV without RPBE)"}, "clean": {"rev-vdW-DF2": 2.84, "r²SCAN+rVV10": 3.07, "optB88-vdW": 2.88, "RPBE": 2.85}}, "reaction_energy_eV": {"covered": {"rev-vdW-DF2": -2.1, "r²SCAN+rVV10": -2.23, "optB88-vdW": -2.07, "RPBE": -1.99, "range": "0.24 eV, 11% of their mean size (0.16 eV without RPBE)", "signs": "agree"}, "clean": {"rev-vdW-DF2": -2.73, "r²SCAN+rVV10": -2.99, "optB88-vdW": -2.77, "RPBE": -2.77}}, "rise_of_the_top_from_the_clean_face_eV": {"rev-vdW-DF2": 0.33, "r²SCAN+rVV10": 0.34, "optB88-vdW": 0.33, "RPBE": 0.66, "range": "0.33 eV, 80% of their mean size (0.01 eV without RPBE)", "signs": "agree"}, "rates": {"about": "By transition-state theory, at kT/h over the highest in free energy of the top and the two sides, with no tunnelling, diffusion or count of equivalent paths. Where two fragments meet, a constant is per site, and is to be multiplied by both coverages. The adsorbate's atoms vibrate harmonically on a rigid slab, with imaginary modes and those under 50 cm⁻¹ raised to that, which understates the entropy of what is loosely bound. They leave out the layer's own vibrations and the entropy of its arrangements.", "°C": [200, 300, 400], "forward": {"rev-vdW-DF2_zero_point_change_to_the_top_eV": -0.05, "rev-vdW-DF2_prefactor_over_the_top_at_300_°C_per_s": "7.7e+12", "log10_rate_constant_per_s": {"rev-vdW-DF2": [12.0, 12.2, 12.3], "r²SCAN+rVV10": [11.7, 11.9, 12.1], "optB88-vdW": [11.8, 12.0, 12.2], "RPBE": [11.7, 12.0, 12.1], "range": [0.3, 0.3, 0.2], "range_without_RPBE": [0.3, 0.3, 0.2]}}, "backward": {"rev-vdW-DF2_zero_point_change_to_the_top_eV": -0.06, "rev-vdW-DF2_prefactor_over_the_top_at_300_°C_per_s": "5.9e+13", "log10_rate_constant_per_s": {"rev-vdW-DF2": [-9.5, -5.3, -2.4], "r²SCAN+rVV10": [-11.2, -6.7, -3.6], "optB88-vdW": [-9.4, -5.3, -2.4], "RPBE": [-8.5, -4.6, -1.8], "range": [2.7, 2.1, 1.8], "range_without_RPBE": [1.8, 1.4, 1.2]}}, "from_the_gas": {"about": "Of an ideal gas that is trapped at every collision, and then either leaves or takes this step, on 15 sites a nm². It assumes a free way to where the path begins, which may be a ready hole in the layer, so the real chance may be orders of magnitude lower.", "collisions_per_site_and_s_at_10_Pa": [9000.0, 8200.0, 7500.0], "log10_chance_per_collision_if_the_way_in_is_free": {"rev-vdW-DF2": [-0.6, -0.8, -0.9], "r²SCAN+rVV10": [-0.1, -0.2, -0.4], "optB88-vdW": [-0.6, -0.8, -0.9], "RPBE": [-8.9, -7.6, -6.7], "range": [8.8, 7.4, 6.3], "range_without_RPBE": [0.5, 0.6, 0.5]}}}, "in_rev-vdW-DF2": {"apart": {"HBr*": "Br to 1 Mo", "Br*": "Br to 3 Mo", "H*": "H to 3 Mo"}, "along_the_path": {"before": {"eV_against_the_top_on_the_structures_mesh": -0.13, "parting_Br1–H2_Å": 1.47, "bonded": "Br to 1 Mo"}, "top": {"eV_against_the_top_on_the_structures_mesh": 0.0, "parting_Br1–H2_Å": 1.5, "bonded": "Br to 1 Mo"}, "after": {"eV_against_the_top_on_the_structures_mesh": -1.46, "parting_Br1–H2_Å": 2.85, "bonded": "Br to 3 Mo; H to 3 Mo"}}, "at_the_top": {"bonds_to_the_slab_Å": {"Br1–Mo(s)": [2.82]}, "own_bonds_Å": {"Br1–H2": 1.5}, "bader_charge_e": -0.06, "bader_charges_e": {"Br1": -0.17, "H2": 0.1}, "work_function_eV": {"the_layer_alone": 4.8, "with_it": 4.8}, "wavenumbers_cm-1": "502i 64 78 102 319 1866", "to_the_nearest_spectators_Å": ["H2–Br(l) 2.76", "Br1–Br(l) 3.24", "Br1–Br(l) 3.58"], "structure_Å": "Br1 0.00 0.00 1.89; H2 1.26 0.74 1.55; Mo(s) 0.49 0.58 -0.82; Br(l) 3.26 2.59 1.98; Br(l) -3.03 -1.11 2.06; Br(l) 3.42 -1.03 1.72"}}, "notes": ["On the clean face, the saddle's mode hardly changes the reacting Br–H distance, so it's mainly another motion, such as a turn, a slide or an approach to the slab.", "In RPBE the reactant lies above the free molecule at this structure, so barriers and rates from that state mean little there."], "doubts": ["The barrier to getting through the layer from the gas has no estimate here, and may be what limits this step."], "run_times": ["a search for a fragment's layers with the learned potential PET-MAD (80 atoms): 1,200 s on 16 vCPUs (AMD EPYC).", "anneals by molecular dynamics, and relaxations with a learned potential, and not DFT (74 atoms): 99 s on one shared H100.", "relaxations with a learned potential, and not DFT (74 atoms): 1 s on one shared H100.", "rev-vdW-DF2 relaxation of a slab in our DFT code, 4 runs (74 atoms): 63 to 146 s each on 16 vCPUs (AMD EPYC, Intel Xeon).", "rev-vdW-DF2 single point on a slab in our DFT code, with a search for lower electronic states, 3 runs (74 to 76 atoms): 50 to 993 s each on 16 vCPUs (AMD EPYC, Intel Xeon).", "a search for a fragment's poses with the learned potential PET-MAD (68 atoms): 85 s on 16 vCPUs (AMD EPYC).", "a search for a step's saddles with the learned potential PET-MAD, 2 runs (68 to 76 atoms): 342 to 807 s each on 16 vCPUs (AMD EPYC, Intel Xeon).", "a search for a fragment's poses among spectators with the learned potential PET-MAD (76 atoms): 174 s on 16 vCPUs (Intel Xeon).", "rev-vdW-DF2 search for a saddle and its ends in our DFT code, with the learned potential PET-MAD choosing the steps (76 atoms): 642 s on 16 vCPUs (AMD EPYC).", "r²SCAN+rVV10 single point on a slab in our DFT code, with a search for lower electronic states, 2 runs (74 to 76 atoms): 234 to 342 s each on 16 vCPUs (AMD EPYC, Intel Xeon).", "optB88-vdW single point on a slab in our DFT code, with a search for lower electronic states, 2 runs (74 to 76 atoms): 45 to 78 s each on 16 vCPUs (AMD EPYC).", "RPBE single point on a slab in our DFT code, with a search for lower electronic states, 2 runs (74 to 76 atoms): 50 to 71 s each on 16 vCPUs (AMD EPYC, Intel Xeon).", "rev-vdW-DF2 force constants of an adsorbate by finite differences in our DFT code (76 atoms): 467 s on 16 vCPUs (Intel Xeon)."]}